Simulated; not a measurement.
{"series": "A free film of rock salt (Fm-3m) GaN with (100) faces, 8 layers of cations thick, in a 2×2 cell, at its crystal's own lattice, with both faces ended alike", "what_changes": "the ending", "about": "These values are gathered from the members' own records, and the series may have further members that aren't given here. A pair of members is compared in the methods that have both. The methods disagree on it if two put it in opposite orders, each by more than any stated margin, and it's otherwise too close to tell if one is within that margin. Signs are counted likewise. A percentage is null where the mean size is within the margin. Agreement between methods doesn't show that they're right.", "quantities": [{"quantity": "the mean surface energy of its two faces, against free H2O at 0 K, in J/m²", "methods_and_checks": ["Single points, in VASP unless another code is named, on r²SCAN+rVV10 structures that the learned potential PET-MAD searched, at 0 K with static nuclei. One-shot HSE06 is HSE06's energy and levels on r²SCAN+rVV10's orbitals, without self-consistency. r²SCAN+rVV10's adsorption energies of water, with no vibrations, against 10 heats measured on oxides' powders: 39% off on average (our mark is 25%), and 10 are too large in size; the changes between them are 59% off (mark 50%), and 26 of 33 go the right way. This missed our marks. r²SCAN+rVV10's adsorption energies of water and ammonia, with no vibrations, against 6 from thermal desorption off single faces of TiO2 and MgO: 24% off on average (our mark is 25%), and 5 are too large in size; the changes between them are 40% off (mark 50%), and 6 of 6 go the right way. This met our marks. r²SCAN+rVV10's surface energies with water, against 7 measured on powders: 62% off on average (our mark is 25%), and 0 are too large in size; the changes between them are 92% off (mark 50%), and 13 of 17 go the right way. This missed our marks. A search with twice the effort, from another seed, found a lower form, by over 0.02 J/m², in 3 of 34 films with an ending or moved ions that keep their phase. The largest gain was 0.09 J/m², or 8% of their mean surface energy. The records give the forms so found, but a film with no such start may have missed as much."], "members": [{"member": "2 × (H2O taken up) on each face", "note": "A film that we count as having left this phase is 2.88 J/m² lower in r²SCAN+rVV10. Any faces with which it leaves its phase are passed over, so its faces needn't be those that it has at other thicknesses.", "r²SCAN+rVV10": -1.177, "r²SCAN": -1.425, "PBEsol": -1.262, "LDA": -1.422, "one-shot HSE06": -1.347}, {"member": "3 × (H2O taken up) on each face", "note": "A film that we count as having left this phase is 3.71 J/m² lower in r²SCAN+rVV10. Any faces with which it leaves its phase are passed over, so its faces needn't be those that it has at other thicknesses.", "r²SCAN+rVV10": -1.126, "r²SCAN": -1.245, "PBEsol": -1.133, "LDA": -1.434, "one-shot HSE06": -1.012}], "agreement": {"margin": 0.02, "all methods": {"on_each_member's_sign": {"agree": 2, "disagree": 0}, "on_each_pair's_order": {"agree": 0, "disagree": 0, "too_close_to_tell": 1}}, "r²SCAN against r²SCAN+rVV10": {"on_each_member's_sign": {"agree": 2, "disagree": 0}, "on_each_pair's_order": {"agree": 1, "disagree": 0}, "mean_difference": -0.184, "mean_absolute_difference_as_percent_of_the_mean_size": 15.9, "mean_absolute_difference_in_changes_between_members_as_percent_of_their_mean_size": 252.9}, "PBEsol against r²SCAN+rVV10": {"on_each_member's_sign": {"agree": 2, "disagree": 0}, "on_each_pair's_order": {"agree": 1, "disagree": 0}, "mean_difference": -0.046, "mean_absolute_difference_as_percent_of_the_mean_size": 4.0, "mean_absolute_difference_in_changes_between_members_as_percent_of_their_mean_size": 152.9}, "LDA against r²SCAN+rVV10": {"on_each_member's_sign": {"agree": 2, "disagree": 0}, "on_each_pair's_order": {"agree": 0, "disagree": 0, "too_close_to_tell": 1}, "mean_difference": -0.276, "mean_absolute_difference_as_percent_of_the_mean_size": 24.0, "mean_absolute_difference_in_changes_between_members_as_percent_of_their_mean_size": 123.5}, "one-shot HSE06 against r²SCAN+rVV10": {"on_each_member's_sign": {"agree": 2, "disagree": 0}, "on_each_pair's_order": {"agree": 1, "disagree": 0}, "mean_difference": -0.028, "mean_absolute_difference_as_percent_of_the_mean_size": 12.3, "mean_absolute_difference_in_changes_between_members_as_percent_of_their_mean_size": 556.9}}}, {"quantity": "the film's energy over the compound's usual crystal, against free H2O at 0 K, in meV per cation", "methods_and_checks": ["Single points, in VASP unless another code is named, on r²SCAN+rVV10 structures that the learned potential PET-MAD searched, at 0 K with static nuclei. One-shot HSE06 is HSE06's energy and levels on r²SCAN+rVV10's orbitals, without self-consistency. r²SCAN+rVV10's adsorption energies of water, with no vibrations, against 10 heats measured on oxides' powders: 39% off on average (our mark is 25%), and 10 are too large in size; the changes between them are 59% off (mark 50%), and 26 of 33 go the right way. This missed our marks. r²SCAN+rVV10's adsorption energies of water and ammonia, with no vibrations, against 6 from thermal desorption off single faces of TiO2 and MgO: 24% off on average (our mark is 25%), and 5 are too large in size; the changes between them are 40% off (mark 50%), and 6 of 6 go the right way. This met our marks. r²SCAN+rVV10's surface energies with water, against 7 measured on powders: 62% off on average (our mark is 25%), and 0 are too large in size; the changes between them are 92% off (mark 50%), and 13 of 17 go the right way. This missed our marks. A search with twice the effort, from another seed, found a lower form, by over 0.02 J/m², in 3 of 34 films with an ending or moved ions that keep their phase. The largest gain was 0.09 J/m², or 8% of their mean surface energy. The records give the forms so found, but a film with no such start may have missed as much."], "members": [{"member": "2 × (H2O taken up) on each face", "note": "A film that we count as having left this phase is 2.88 J/m² lower in r²SCAN+rVV10. Any faces with which it leaves its phase are passed over, so its faces needn't be those that it has at other thicknesses.", "r²SCAN+rVV10": 704.5, "r²SCAN": 731.6, "PBEsol": 698.1, "LDA": 675.2, "one-shot HSE06": 784.7}, {"member": "3 × (H2O taken up) on each face", "note": "A film that we count as having left this phase is 3.71 J/m² lower in r²SCAN+rVV10. Any faces with which it leaves its phase are passed over, so its faces needn't be those that it has at other thicknesses.", "r²SCAN+rVV10": 711.5, "r²SCAN": 756.7, "PBEsol": 716.0, "LDA": 673.4, "one-shot HSE06": 831.2}], "agreement": {"margin": 3.0, "all methods": {"on_each_member's_sign": {"agree": 2, "disagree": 0}, "on_each_pair's_order": {"agree": 0, "disagree": 0, "too_close_to_tell": 1}}, "r²SCAN against r²SCAN+rVV10": {"on_each_member's_sign": {"agree": 2, "disagree": 0}, "on_each_pair's_order": {"agree": 1, "disagree": 0}, "mean_difference": 36.2, "mean_absolute_difference_as_percent_of_the_mean_size": 5.1, "mean_absolute_difference_in_changes_between_members_as_percent_of_their_mean_size": 258.6}, "PBEsol against r²SCAN+rVV10": {"on_each_member's_sign": {"agree": 2, "disagree": 0}, "on_each_pair's_order": {"agree": 1, "disagree": 0}, "mean_difference": -0.95, "mean_absolute_difference_as_percent_of_the_mean_size": 0.8, "mean_absolute_difference_in_changes_between_members_as_percent_of_their_mean_size": 155.7}, "LDA against r²SCAN+rVV10": {"on_each_member's_sign": {"agree": 2, "disagree": 0}, "on_each_pair's_order": {"agree": 0, "disagree": 0, "too_close_to_tell": 1}, "mean_difference": -33.7, "mean_absolute_difference_as_percent_of_the_mean_size": 4.8, "mean_absolute_difference_in_changes_between_members_as_percent_of_their_mean_size": 125.7}, "one-shot HSE06 against r²SCAN+rVV10": {"on_each_member's_sign": {"agree": 2, "disagree": 0}, "on_each_pair's_order": {"agree": 1, "disagree": 0}, "mean_difference": 100.0, "mean_absolute_difference_as_percent_of_the_mean_size": 14.1, "mean_absolute_difference_in_changes_between_members_as_percent_of_their_mean_size": 564.3}}}, {"quantity": "the film's gap, in eV", "methods_and_checks": ["Single points, in VASP unless another code is named, on r²SCAN+rVV10 structures that the learned potential PET-MAD searched, at 0 K with static nuclei. One-shot HSE06 is HSE06's energy and levels on r²SCAN+rVV10's orbitals, without self-consistency. The crystals' ionisation energies in HSE06, one-shot or self-consistent, against 9 from photoemission on oxides and GaN: 7% off on average (our mark is 10%), and 3 are too large in size; the changes between them are 71% off (mark 50%), and 24 of 27 go the right way. This missed our marks. A search with twice the effort, from another seed, found a lower form, by over 0.02 J/m², in 3 of 34 films with an ending or moved ions that keep their phase. The largest gain was 0.09 J/m², or 8% of their mean surface energy. The records give the forms so found, but a film with no such start may have missed as much. With hydrogen on the faces, the levels depend on which of several nearly tied arrangements is lowest. In 33 of our first 94 watered films with several forms, those within 0.1 eV of each other differed by over 0.5 eV in the vacuum's step, and by up to 1.9 eV, or 30% of an ionisation energy. One-shot gaps are wider than self-consistent ones by 10% in TiO2, 32% in CeO2, and within 5% of them in our other compounds that had both."], "members": [{"member": "2 × (H2O taken up) on each face", "note": "A film that we count as having left this phase is 2.88 J/m² lower in r²SCAN+rVV10. Any faces with which it leaves its phase are passed over, so its faces needn't be those that it has at other thicknesses.", "r²SCAN+rVV10": 0.69, "one-shot HSE06": 1.22}, {"member": "3 × (H2O taken up) on each face", "note": "A film that we count as having left this phase is 3.71 J/m² lower in r²SCAN+rVV10. Any faces with which it leaves its phase are passed over, so its faces needn't be those that it has at other thicknesses.", "r²SCAN+rVV10": 1.47, "one-shot HSE06": 2.18}, {"member": "2 × (HF taken up) on each face", "note": "A film that we count as having left this phase is 3.83 J/m² lower in r²SCAN+rVV10. Any faces with which it leaves its phase are passed over, so its faces needn't be those that it has at other thicknesses.", "r²SCAN+rVV10": 1.6, "one-shot HSE06": 2.29}], "agreement": {"margin": 0.05, "one-shot HSE06 against r²SCAN+rVV10": {"on_each_member's_sign": {"agree": 3, "disagree": 0}, "on_each_pair's_order": {"agree": 3, "disagree": 0}, "mean_difference": 0.643, "mean_absolute_difference_as_percent_of_the_mean_size": 51.3, "mean_absolute_difference_in_changes_between_members_as_percent_of_their_mean_size": 19.8}}}, {"quantity": "the crystal's ionisation energy through the film's faces, as their mean, in eV", "methods_and_checks": ["Single points, in VASP unless another code is named, on r²SCAN+rVV10 structures that the learned potential PET-MAD searched, at 0 K with static nuclei. One-shot HSE06 is HSE06's energy and levels on r²SCAN+rVV10's orbitals, without self-consistency. The crystals' ionisation energies in HSE06, one-shot or self-consistent, against 9 from photoemission on oxides and GaN: 7% off on average (our mark is 10%), and 3 are too large in size; the changes between them are 71% off (mark 50%), and 24 of 27 go the right way. This missed our marks. A search with twice the effort, from another seed, found a lower form, by over 0.02 J/m², in 3 of 34 films with an ending or moved ions that keep their phase. The largest gain was 0.09 J/m², or 8% of their mean surface energy. The records give the forms so found, but a film with no such start may have missed as much. With hydrogen on the faces, the levels depend on which of several nearly tied arrangements is lowest. In 33 of our first 94 watered films with several forms, those within 0.1 eV of each other differed by over 0.5 eV in the vacuum's step, and by up to 1.9 eV, or 30% of an ionisation energy. One-shot gaps are wider than self-consistent ones by 10% in TiO2, 32% in CeO2, and within 5% of them in our other compounds that had both."], "members": [{"member": "2 × (H2O taken up) on each face", "note": "A film that we count as having left this phase is 2.88 J/m² lower in r²SCAN+rVV10. Any faces with which it leaves its phase are passed over, so its faces needn't be those that it has at other thicknesses.", "r²SCAN+rVV10": 1.49, "one-shot HSE06": 1.96}, {"member": "3 × (H2O taken up) on each face", "note": "A film that we count as having left this phase is 3.71 J/m² lower in r²SCAN+rVV10. Any faces with which it leaves its phase are passed over, so its faces needn't be those that it has at other thicknesses.", "r²SCAN+rVV10": 4.81, "one-shot HSE06": 5.27}, {"member": "2 × (HF taken up) on each face", "note": "A film that we count as having left this phase is 3.83 J/m² lower in r²SCAN+rVV10. Any faces with which it leaves its phase are passed over, so its faces needn't be those that it has at other thicknesses.", "r²SCAN+rVV10": 6.12, "one-shot HSE06": 6.59}], "agreement": {"margin": 0.05, "one-shot HSE06 against r²SCAN+rVV10": {"on_each_member's_sign": {"agree": 3, "disagree": 0}, "on_each_pair's_order": {"agree": 3, "disagree": 0}, "mean_difference": 0.467, "mean_absolute_difference_as_percent_of_the_mean_size": 11.3, "mean_absolute_difference_in_changes_between_members_as_percent_of_their_mean_size": 0.2}}}, {"quantity": "the energy of the change from the bare film, against free H2O at 0 K, in eV for each (H2O taken up)", "methods_and_checks": ["Single points, in VASP unless another code is named, on r²SCAN+rVV10 structures that the learned potential PET-MAD searched, at 0 K with static nuclei. One-shot HSE06 is HSE06's energy and levels on r²SCAN+rVV10's orbitals, without self-consistency. r²SCAN+rVV10's adsorption energies of water, with no vibrations, against 10 heats measured on oxides' powders: 39% off on average (our mark is 25%), and 10 are too large in size; the changes between them are 59% off (mark 50%), and 26 of 33 go the right way. This missed our marks. r²SCAN+rVV10's adsorption energies of water and ammonia, with no vibrations, against 6 from thermal desorption off single faces of TiO2 and MgO: 24% off on average (our mark is 25%), and 5 are too large in size; the changes between them are 40% off (mark 50%), and 6 of 6 go the right way. This met our marks. r²SCAN+rVV10's surface energies with water, against 7 measured on powders: 62% off on average (our mark is 25%), and 0 are too large in size; the changes between them are 92% off (mark 50%), and 13 of 17 go the right way. This missed our marks. A search with twice the effort, from another seed, found a lower form, by over 0.02 J/m², in 3 of 34 films with an ending or moved ions that keep their phase. The largest gain was 0.09 J/m², or 8% of their mean surface energy. The records give the forms so found, but a film with no such start may have missed as much."], "members": [{"member": "2 × (H2O taken up) on each face", "note": "A film that we count as having left this phase is 2.88 J/m² lower in r²SCAN+rVV10. Any faces with which it leaves its phase are passed over, so its faces needn't be those that it has at other thicknesses.", "r²SCAN+rVV10": -2.863, "r²SCAN": -2.796, "PBEsol": -2.563, "LDA": -2.968, "one-shot HSE06": -2.633}, {"member": "3 × (H2O taken up) on each face", "note": "A film that we count as having left this phase is 3.71 J/m² lower in r²SCAN+rVV10. Any faces with which it leaves its phase are passed over, so its faces needn't be those that it has at other thicknesses.", "r²SCAN+rVV10": -1.871, "r²SCAN": -1.73, "PBEsol": -1.613, "LDA": -1.988, "one-shot HSE06": -1.507}], "agreement": {"margin": 0.03, "all methods": {"on_each_member's_sign": {"agree": 2, "disagree": 0}, "on_each_pair's_order": {"agree": 1, "disagree": 0}}, "r²SCAN against r²SCAN+rVV10": {"on_each_member's_sign": {"agree": 2, "disagree": 0}, "on_each_pair's_order": {"agree": 1, "disagree": 0}, "mean_difference": 0.104, "mean_absolute_difference_as_percent_of_the_mean_size": 4.4, "mean_absolute_difference_in_changes_between_members_as_percent_of_their_mean_size": 7.5}, "PBEsol against r²SCAN+rVV10": {"on_each_member's_sign": {"agree": 2, "disagree": 0}, "on_each_pair's_order": {"agree": 1, "disagree": 0}, "mean_difference": 0.279, "mean_absolute_difference_as_percent_of_the_mean_size": 11.8, "mean_absolute_difference_in_changes_between_members_as_percent_of_their_mean_size": 4.2}, "LDA against r²SCAN+rVV10": {"on_each_member's_sign": {"agree": 2, "disagree": 0}, "on_each_pair's_order": {"agree": 1, "disagree": 0}, "mean_difference": -0.111, "mean_absolute_difference_as_percent_of_the_mean_size": 4.7, "mean_absolute_difference_in_changes_between_members_as_percent_of_their_mean_size": 1.2}, "one-shot HSE06 against r²SCAN+rVV10": {"on_each_member's_sign": {"agree": 2, "disagree": 0}, "on_each_pair's_order": {"agree": 1, "disagree": 0}, "mean_difference": 0.297, "mean_absolute_difference_as_percent_of_the_mean_size": 12.5, "mean_absolute_difference_in_changes_between_members_as_percent_of_their_mean_size": 13.5}}}, {"quantity": "the mean surface stress, in N/m", "methods_and_checks": ["Single points, in VASP unless another code is named, on r²SCAN+rVV10 structures that the learned potential PET-MAD searched, at 0 K with static nuclei. One-shot HSE06 is HSE06's energy and levels on r²SCAN+rVV10's orbitals, without self-consistency. It hasn't been checked against measurements. A search with twice the effort, from another seed, found a lower form, by over 0.02 J/m², in 3 of 34 films with an ending or moved ions that keep their phase. The largest gain was 0.09 J/m², or 8% of their mean surface energy. The records give the forms so found, but a film with no such start may have missed as much."], "members": [{"member": "2 × (H2O taken up) on each face", "note": "A film that we count as having left this phase is 2.88 J/m² lower in r²SCAN+rVV10. Any faces with which it leaves its phase are passed over, so its faces needn't be those that it has at other thicknesses.", "r²SCAN+rVV10": -0.72}, {"member": "3 × (H2O taken up) on each face", "note": "A film that we count as having left this phase is 3.71 J/m² lower in r²SCAN+rVV10. Any faces with which it leaves its phase are passed over, so its faces needn't be those that it has at other thicknesses.", "r²SCAN+rVV10": 0.87}, {"member": "2 × (HF taken up) on each face", "note": "A film that we count as having left this phase is 3.83 J/m² lower in r²SCAN+rVV10. Any faces with which it leaves its phase are passed over, so its faces needn't be those that it has at other thicknesses.", "r²SCAN+rVV10": 0.28}]}]}